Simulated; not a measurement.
{"formula": "AsBr5Cl6", "space_group": "P-1", "property": "relaxed structure and formation energy", "method": {"name": "r²SCAN+rVV10", "program": "dft", "known_error": "On crystals of molecules or chains in our tests, it missed measured formation enthalpies by 0.07 eV per atom and volumes by 3% on average. Its competing phases and elements may have used any of our builds. Put on one zero, their energies agreed within 0.13 meV per atom in nine of ten, but about one magnetic run in fifty ended in another state."}, "notes": ["The hull is built from a list of measured and predicted phases of these elements, in the same method. Most of those were relaxed by a learned potential and then loosely by DFT, which in a few left the potential's cell as it was.", "A label such as Br1 counts that element's sites, in the structure's order.", "The formation energy is relative to grey As, solid Br₂ and Cl₂ molecules.", "Our list of phases has no other structure of this formula, so none was compared.", "The gap of a halide in r²SCAN+rVV10 is typically 25 to 35% too narrow, by our tests."], "values": {"formation_energy_eV_per_atom": -0.331, "energy_above_hull_meV_per_atom": 39, "cohesive_energy_eV_per_atom": 1.86, "band_gap_eV": 1.1, "gap_is_direct": false, "least_direct_gap_eV": 1.22, "density_g_per_cm3": 3.32, "volume_Å3_per_atom": 28.64, "magnetic_order": "none", "dimensions_of_bonding": 1, "is_polar": false, "nearest_neighbours_Å": {"As–Cl": 2.22, "Br–Br": 2.42}, "neighbours": {"As": "6 Cl (2 at 2.22, 2 at 2.24 and 2 at 2.36 Å) [AsCl₆ octahedron]", "Br1": "2 Br at 2.54 Å (180° apart)", "Br2": "1 Br at 2.42 Å and 1 Cl at 2.57 Å (Br–Br–Cl 180°)", "Br3": "2 Br at 2.42 and 2.54 Å (101° apart)", "Cl1 and Cl3": "1 As at 2.22 to 2.24 Å", "Cl2": "1 As at 2.36 Å and 1 Br at 2.57 Å (As–Cl–Br 109°)"}, "lowest_mixture_of_other_formulas": [{"formula": "Br2Cl", "space_group": "P-1", "share_of_atoms": 0.5, "formation_energy_eV_per_atom": -0.093, "structure_is_from": "our own calculations"}, {"formula": "AsCl3", "space_group": "P2_12_12_1", "share_of_atoms": 0.333, "formation_energy_eV_per_atom": -0.905, "structure_is_from": "the Materials Project"}, {"formula": "BrCl", "space_group": "Cmcm", "share_of_atoms": 0.167, "formation_energy_eV_per_atom": -0.132, "structure_is_from": "the Materials Project"}], "energy_above_that_mixture_meV_per_atom": 39}, "structure": {"cell": {"a": 7.101, "b": 7.249, "c": 7.891, "alpha": 87.17, "beta": 58.1, "gamma": 85.48}, "sites": [["As", "1a", 0, 0, 0], ["Br", "1h", 0.5, 0.5, 0.5], ["Br", "2i", 0.1742, 0.3324, 0.2823], ["Br", "2i", 0.3861, 0.5911, 0.2507], ["Cl", "2i", -0.0275, 0.3006, 0.9401], ["Cl", "2i", 0.0524, 0.9408, 0.6856], ["Cl", "2i", 0.3694, 0.0085, 0.8509]], "relaxed_in": "r²SCAN+rVV10", "before_relaxation": {"source": "a calculated one from the Alexandria database", "space_group": "P-1", "cell": {"a": 7.676, "b": 7.693, "c": 8.542, "alpha": 88.61, "beta": 64.37, "gamma": 89.66}, "sites": [["As", "1a", 0, 0, 0], ["Br", "1h", 0.5, 0.5, 0.5], ["Br", "2i", 0.1777, 0.3316, 0.2711], ["Br", "2i", 0.3849, 0.5768, 0.2672], ["Cl", "2i", 0.007, 0.2786, 0.9121], ["Cl", "2i", 0.0434, 0.9134, 0.7162], ["Cl", "2i", 0.3241, 0.0031, 0.9004]]}}, "notes_on_the_results": {"notes": ["DFT reaches this structure both by itself and after a learned potential has taken the relaxation's first steps. No distortion of lower symmetry was looked for, except any that an order of spins or orbitals brings, so the crystal may be unstable against one.", "The strongest bonds, judged by their lengths, form chains, and the shortest contact between those is Cl–Cl at 3.20 Å.", "No moments survive from a start with parallel spins.", "The band gap is indirect, from a point near k = (0.56, −0.14, 0.36) to a point near k = (0.13, 0.1, 0.06). The least direct gap lies at a point near k = (0.22, 0.11, 0.16). Here k is in the reciprocal axes of the conventional cell."]}, "run_times": {"relaxation_and_ground_state": ["The learned potential PET-MAD, first guess at the structure, which DFT may not use (12 atoms): 17 s on 4 vCPUs (AMD EPYC).", "r²SCAN+rVV10 single point, 2 runs (12 atoms, spin-polarised): 11 s (36 k-points) and 14 s (3×3×3 k-mesh) on 16 vCPUs (Intel Xeon).", "r²SCAN+rVV10 relaxation, 4 runs (12 atoms): from 15 s (18 k-points, 9 steps) to 17 s (120 k-points, 2 steps) on 16 vCPUs (Intel Xeon), summing to 63 s.", "r²SCAN+rVV10 single point with band energies, 4 runs (12 atoms, 36 k-points): from 7 s (bands at 140 k-points) to 10 s (bands at 31 k-points) on 16 vCPUs (Intel Xeon), summing to 35 s.", "Together these used 34 vCPU-minutes."]}}